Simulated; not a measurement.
{"formula": "Ni3TeO6", "space_group": "R3", "property": "relaxed structure and ground state", "method": {"name": "r²SCAN+U (U = 2.4 eV on Ni)", "program": "dft", "spin_orbit_shift_from": {"band gap": "r²SCAN+U+SOC", "formation energy": "r²SCAN+U+SOC"}, "in_general": "The crystal is relaxed with density functional theory in a plane-wave PAW code, using r²SCAN+U, with spin. That is r²SCAN, a meta-GGA functional, with Dudarev's U of 1.4 eV on Ti, 1 eV on V, 1 eV on Cr, 1.7 eV on Mn, 2.5 eV on Fe, 2.3 eV on Co, 2.4 eV on Ni, 2.7 eV on Mo and 3 eV on W. DFT starts from a learned potential's guess (PET-MAD or PET-OMat) where that lies near the starting structure, and from the starting structure too where the guess goes far. A few collinear magnetic orders are tried wherever a moment survives, and the relaxation keeps the starting symmetry unless such an order, or an order of the orbitals, lowers it. All this is at 0 K, for perfectly ordered crystals, without zero-point energy, spin–orbit coupling or long-range dispersion forces. Each U acts on the metal's d orbitals, made orthogonal to its neighbours' orbitals. Shinagawa et al. fitted the values to oxides' enthalpies and cathodes' voltages (2026, arXiv:2611.35542), and we refitted V's and Fe's to measured enthalpies, since theirs act on other orbitals and are too strong on these. With a U the d electrons can settle in several states. So where a magnetic ion's electrons have a choice of orbitals, or a magnet has little or no gap, the DFT code searches for the lowest state within the cell. Where its orbitals have less symmetry than the crystal, the atoms are free to follow. Bonding puts some charge into orbitals that are formally empty, most often under 0.4 of an electron for each orbital and spin, but up to about 0.75 in those that point at the anions around trivalent or tetravalent Mn or Ni. So a d shell's printed occupations add up to more than its ion's count, by about 0.3 for a divalent ion in an oxide, 1 for a trivalent one, 2 for a tetravalent one, and 2 to 4.5 where it is formally empty.", "caveats": ["The reference energies of O₂, F₂, Cl₂ and each metal with a U, and most values of U, were fitted to measured formation enthalpies, which may have included this crystal's."]}, "values": {"volume_Å3_per_atom": 10.43, "density_g_per_cm3": 6.36, "formation_energy_eV_per_atom": -1.264, "band_gap_eV": 2.37, "least_direct_gap_eV": 2.44, "formation_energy_with_spin_orbit_eV_per_atom": -1.256, "band_gap_with_spin_orbit_eV": 2.37, "magnetic_order": "antiferromagnetic", "net_spin_moment_μB_per_formula_unit": 0.0, "largest_atomic_spin_moment_μB": 1.7}, "structure": {"cell": {"a": 5.117, "c": 13.805}, "sites": [["Ni", "3a", 0, 0, 0], ["Ni", "3a", 0, 0, 0.2026], ["Ni", "3a", 0, 0, 0.4933], ["Te", "3a", 0, 0, 0.694], ["O", "9b", 0.0309, 0.6916, 0.7641], ["O", "9b", 0.0406, 0.3706, 0.2694]], "relaxed_in": "r²SCAN+U (U = 2.4 eV on Ni)", "starting_structure": "a measured one from the Crystallography Open Database", "before_relaxation": {"space_group": "R3", "cell": {"a": 5.109, "c": 13.767}, "sites": [["Ni", "3a", 0, 0, 0], ["Ni", "3a", 0, 0, 0.2017], ["Ni", "3a", 0, 0, 0.4939], ["Te", "3a", 0, 0, 0.6958], ["O", "9b", 0.032, 0.6917, 0.7659], ["O", "9b", 0.04, 0.3702, 0.2718]]}}, "measured": ["Measured at 292 K: a = 5.109 Å and c = 13.767 Å (Becker and Berger, Acta Crystallographica E, 2006; COD 2211031). The relaxed volume is 0.6% larger. In the measured cell, the relaxed fractional coordinates put every atom within 0.04 Å of its measured place."], "notes_on_the_results": {"notes": ["Relaxed Ni₃TeO₆: space group R3, 10 atoms in the primitive cell, 10.43 Å³ per atom, 6.36 g/cm³", "Neighbours: Ni1 has 6 O (3 at 2.03 and 3 at 2.10 Å) [NiO₆ octahedron, angles 81 to 102°]. Ni2 has 6 O (3 at 2.02 and 3 at 2.17 Å) [NiO₆ octahedron, angles 80 to 101°]. Ni3 has 6 O (3 at 2.04 and 3 at 2.13 Å) [NiO₆ octahedron, angles 75 to 103°]. Te has 6 O (3 at 1.92 and 3 at 1.96 Å) [TeO₆ octahedron, angles 83 to 97°]. O1 has 1 Te at 1.92 Å and 3 Ni (1 at 2.04, 1 at 2.10 and 1 at 2.17 Å). O2 has 1 Te at 1.96 Å and 3 Ni (1 at 2.02, 1 at 2.03 and 1 at 2.13 Å). The shortest Ni–Ni distance is 2.80 Å.", "Formation energy: −1.264 eV per atom, from Ni's fitted energy, trigonal Te (space group P3_121) and O₂'s fitted energy.", "Magnetism: antiferromagnetic, with no net moment. Spins are parallel out to 3.01 Å, and opposed in all of the Ni1–Ni2 pairs at 3.46 Å and in none of the Ni1–Ni3 pairs at 3.69 Å. The spins form (001) layers 2.1 to 2.5 Å apart, two up and two down. The moments within atomic spheres, whose radii are about 0.4 of each atom's shortest bond and so grow with it, are Ni1 ±1.68, Ni2 ±1.70, Ni3 ±1.69, O1 ±0.10, O2 ±0.04 μB.", "This is the lowest state found from 17 collinear starts. On the structure relaxed from parallel spins, rougher runs with fewer k-points give the states these energies in meV per Ni, by the share of pairs that are opposed: this order (none of Ni1–Ni2 at 2.81 Å, none of Ni2–Ni3 at 3.01 Å, all of Ni1–Ni2 at 3.46 Å and all of Ni1–Ni3 at 3.80 Å), −10.2; all of Ni1–Ni2 at 2.81 Å, none of Ni2–Ni3 at 3.01 Å, all of Ni1–Ni2 at 3.46 Å and all of Ni1–Ni3 at 3.80 Å, −8.9; none of Ni1–Ni2 at 2.81 Å, 1/3 of Ni2–Ni3 at 3.01 Å, 1/3 of Ni1–Ni2 at 3.46 Å and 2/3 of Ni1–Ni3 at 3.80 Å, −7.1; parallel, 0. With each relaxed and with the full k-points, this state lies 10.6 meV per Ni below parallel spins. The list leaves out further states, from −6.2 up.", "Occupations of the d shells' natural orbitals, out of 1 for each spin, with U = 2.4 eV on Ni: Ni1, majority 1.00 × 5 and minority 1.00 × 2, 0.99, 0.15 × 2; Ni2, majority 1.00 × 3, 0.99 × 2 and minority 1.00 × 3, 0.13 × 2; Ni3, majority 1.00 × 3, 0.99 × 2 and minority 1.00 × 2, 0.99, 0.14 × 2.", "Band gap (r²SCAN+U): 2.37 eV, indirect. The least direct gap is 2.44 eV. That is in the zone of the magnetic cell, which is twice as large as the crystal's primitive cell and folds its bands.", "Band gap in r²SCAN+U, with spin–orbit coupling: 2.37 eV, against 2.37 eV without it.", "Spin moments in μB with the coupling (and without it, on the same k-mesh), given without their signs, and started from the ground state's own along c: Ni 1.69 (1.69). Orbital moments aren't counted.", "In r²SCAN+U the coupling raises the formation energy by 0.008 eV per atom, to −1.256."]}, "run_times": {"this_calculation": ["r²SCAN+U single point, 19 runs: from 5 s (10 atoms, 4×4×4 k-mesh, light settings) to 38 s (20 atoms, 32 k-points, spin-polarised, light settings) on 4 vCPUs, summing to 5.1 min.", "r²SCAN+U single point, 4 runs (spin-polarised): from 10 s (10 atoms, 8×8×8 k-mesh) to 21 s (10 atoms, 432 k-points) on 16 vCPUs, summing to 60 s.", "r²SCAN+U relaxation, 3 runs (spin-polarised): from 9 s (10 atoms, 98 k-points, 6 steps) to 30 s (20 atoms, 256 k-points, 4 steps) on 16 vCPUs, summing to 50 s.", "r²SCAN+U single point with band energies, 3 runs (20 atoms, 256 k-points, spin-polarised): from 18 s (bands at 15 k-points) to 26 s (bands at 46 k-points) on 16 vCPUs, summing to 65 s.", "r²SCAN+U+SOC single point with band energies (20 atoms, 32 k-points, bands at 9 k-points): 35 s on 16 vCPUs (AMD EPYC).", "Together these used 77 vCPU-minutes."]}}